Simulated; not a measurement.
{"property": "XPS core-level shifts at a defect", "host": "wurtzite AlN", "formula": "AlN", "space_group": "P6_3mc", "defect": "Ga on a site of Al next to O on a site of N", "symbol": "Ga_Al–O_N(-1)", "charge": -1, "series": ["Core-level shifts of O in wurtzite AlN", "Core-level shifts of Ga in wurtzite AlN", "Core-level shifts of the host's atoms around a guest on a site of Al next to O on a site of N in wurtzite AlN"], "method": "Every value is calculated by DFT, and not measured, in the plane-wave PAW program VASP 6.6.1. The cell has 160 sites, on a lattice from r²SCAN in our DFT code, with one mean-value k-point, a cutoff of 410 eV, a finer grid for the density than usual and the PAW files Al_GW, Ga_d_GW, N and O. The start is the lowest state of this charge in an earlier search of many sites, shapes and spins, in r²SCAN and HSE06. Its relaxation is in the meta-GGA r²SCAN, as a closed shell. That state's bonds, charges and core levels are used to choose at most three atoms, within 5.5 Å of the defect. On that structure, r²SCAN, the screened hybrid HSE06 and the GGA PBEsol give each one's binding energy as the difference of two total energies (ΔSCF), without and with a whole core hole. Its electron leaves the cell, the valence electrons relax, and the atoms and the other core electrons are held. The hole has no spin, and there is no spin–orbit coupling. Such an energy holds a constant of the PAW file, so only its shift is given, from a reference in the same supercell. Our own code aligns each cell with the perfect one by its far atoms' core levels, and takes out the potential of a charged defect's images, as Kumagai and Oba's point charges (Phys. Rev. B 89, 195205) in the crystal's calculated static permittivity. Bader charges are from critic2, with the smooth valence density summed in the whole density's basins, so they can differ from all-electron ones. The warm-ups start from neutral atoms' density, which in a charged cell draws a harmless warning from VASP's mixer (BRMIX).", "definitions": "A positive shift is to a higher binding energy. It's that between two peaks of one sample, with one Fermi level, in the limit of few defects. A defect that moves the Fermi level also moves all the peaks together, which isn't counted. A charged defect's own potential is counted, with no screening by free carriers or by a nearby defect of the other sign. The initial-state part is from the Kohn–Sham core level in the ground state, and the screening part is the rest, which is negative where the electrons screen the hole better than at the reference. The final state is the one that an SCF with a closed shell reached, and there are no satellites, widths or intensities. Few atoms lie beside a dilute defect, so a shift doesn't show that its peak could be seen. A small v is a vacancy.", "lab_check": "This method missed its lab check, whose mark was a mean miss of 25%. On 36 shifts of a host's atom with one or two known bonds changed, r²SCAN's mean miss was 0.63 eV, or 56% of the measured shifts' mean size (59% in HSE06 and 52% in PBEsol). Of the 34 that were measured at 0.3 eV or more, it gave 33 the right sign and 1 almost no shift, but it gave the smaller shift of Si–H in silicon the wrong sign. All are lines of O, C, Si, Ge or As, so no metal's line was checked, and none was measured at a lone defect in a bulk crystal. They are of the same bond at a surface, at an interface or in a film, where its strain, screening and charge differ. Our shift was too large in 13 of the 14 where our defect was charged (mostly O–H), and too small in 15 of the 22 where it was neutral. On 6 shifts between two forms of a guest, mostly in heavily doped or implanted samples, r²SCAN's mean miss was 2.55 eV (89%), with every sign right. Most of that miss is from two shifts in SiO₂ between forms of opposite charge, which it made about 2.5 times too large.", "known_error": "In our tests in r²SCAN, a cell about twice as large moved 35 shifts at 16 charged defects by a mean 0.02 eV (1.5% of their mean size) and at most 0.08, and 12 shifts at 6 neutral ones by a mean 0.04 eV (6%) and at most 0.15, at a deep defect in silicon. A cutoff of 600 eV with harder PAW files for the light elements moved 20 shifts by a mean 0.01 eV (0.7%). Like atoms' core levels in the perfect cells differ by up to 0.04 eV, and mostly by under 0.01, so a shift of under 0.1 eV means little. Searching 61 defects again, with three times the random moves, found a lower state at 7 of their 183 stable charges (4%).", "notes": ["In our tests on a few gas molecules, the frozen core of this PAW file for Al put two Al 2p shifts a mean 0.15 eV (12%) off all-electron ΔSCF's in PySCF."], "lines": [{"line": "O 1s", "atom": "O1", "which": "the defect's own O", "neighbours_in_r²SCAN": "3 Al at 1.76 to 1.83 Å", "Bader_charge_in_r²SCAN_e": -1.75, "against": "the line of O_N(+1) in the same crystal", "shift_eV": {"r²SCAN": -3.29, "HSE06": -3.29, "PBEsol": -3.08}, "agreement_between_methods": "The three methods agree on the sign. They span 0.21 eV, or 7% of their mean size.", "parts_in_r²SCAN_eV": {"initial_state": -3.32, "screening": 0.03}, "alignment_and_images_included_in_r²SCAN_eV": -0.8, "reference_sites_in_r²SCAN": [{"neighbours": "4 Al at 1.95 to 1.98 Å", "Bader_charge_e": -1.74}]}, {"line": "Ga 2p", "atom": "Ga2", "which": "the defect's own Ga", "neighbours_in_r²SCAN": "3 N at 2.04 to 2.06 Å", "Bader_charge_in_r²SCAN_e": 0.57, "against": "the line of Ga_Al(0) in the same crystal", "shift_eV": {"r²SCAN": -1.57, "HSE06": -1.57, "PBEsol": -1.46}, "agreement_between_methods": "The three methods agree on the sign. They span 0.11 eV, or 7% of their mean size.", "parts_in_r²SCAN_eV": {"initial_state": -1.2, "screening": -0.37}, "alignment_and_images_included_in_r²SCAN_eV": -0.4, "reference_sites_in_r²SCAN": [{"neighbours": "4 N at 1.94 to 1.95 Å", "Bader_charge_e": 1.6}]}, {"line": "Al 2p", "atom": "Al3", "which": "the Al whose bonds the defect changes most, or one of several such, which is on or near a site of its own, 1.8 Å from the nearest part of the defect", "neighbours_in_r²SCAN": "1 O at 1.76 Å and 3 N at 1.87 to 1.89 Å", "Bader_charge_in_r²SCAN_e": 2.42, "against": "the line of Al in the perfect crystal", "shift_eV": {"r²SCAN": -0.27, "HSE06": -0.28, "PBEsol": -0.28}, "agreement_between_methods": "The three methods agree on the sign. They span 0.01 eV, or 4% of their mean size.", "parts_in_r²SCAN_eV": {"initial_state": -0.33, "screening": 0.06}, "alignment_and_images_included_in_r²SCAN_eV": -0.38, "reference_sites_in_r²SCAN": [{"neighbours": "4 N at 1.89 to 1.90 Å", "Bader_charge_e": 2.41}]}], "structure_in_r²SCAN": {"shape": "One O lies 0.91 Å from a 4-fold site of N, with 3 Al at 1.76 to 1.83 Å. One Ga lies on a 4-fold site of Al, with 3 N at 2.04 to 2.06 Å. Those two atoms are 2.71 Å apart.", "largest_force_eV_per_Å": 0.03, "triplet_above_the_closed_shell_at_this_structure_and_k_point_eV": 2.08, "nearest_and_most_shifted_atoms": {"columns": "atom, x, y and z (Å from the defect's middle), Bader charge (e), and initial-state shift (eV; Al 2p, Ga 2p, N 1s and O 1s) from its own site in the perfect crystal, or for one of the defect's own atoms from its reference", "rows": ["O1 1.047 -0.631 -0.588 -1.75 -3.32", "Ga2 -1.047 0.632 0.588 +0.57 -1.20", "Al3 0.456 -0.272 -2.208 +2.42 -0.33", "Al4 0.407 -1.995 0.424 +2.41 -0.14", "Al5 1.879 0.634 0.431 +2.40 -0.15", "N6 -1.282 0.739 2.616 -2.28 -0.94", "N7 -1.219 2.546 -0.140 -2.25 -0.64", "N8 -2.782 -0.217 -0.136 -2.25 -0.59", "N9 1.959 -2.988 -0.113 -2.40 -0.68", "N10 3.539 -0.204 -0.111 -2.40 -0.70", "N11 0.364 -2.074 -2.717 -2.41 -0.56", "N12 1.970 0.710 -2.711 -2.41 -0.55", "Al13 0.323 -0.190 2.897 +2.41 -0.46", "Al14 1.919 -2.907 -2.013 +2.41 -0.33", "Al15 3.474 -0.211 -2.010 +2.41 -0.34", "Al16 3.485 -2.013 0.446 +2.41 -0.38", "Al17 -1.216 2.519 3.006 +2.41 -0.63", "Al18 -2.787 -0.211 3.003 +2.41 -0.64", "Al19 5.052 0.685 0.467 +2.41 -0.56"]}, "references": {"Ga_Al(0)": "One Ga lies on a 4-fold site of Al, with 4 N at 1.94 to 1.95 Å.", "O_N(+1)": "One O lies on a 4-fold site of N, with 4 Al at 1.95 to 1.98 Å."}, "primitive_cell_Å": ["3.1071 0.0000 0.0000", "-1.5536 2.6908 0.0000", "0.0000 0.0000 4.9789"], "supercell_matrix": [[-4, 0, 0], [1, -2, 2], [2, 5, 0]], "nearest_image_Å": 12.4}, "run_times": ["r²SCAN relaxation in VASP, with core levels and a triplet's single point, 3 runs (160 atoms): 287 to 936 s each on 16 vCPUs (AMD EPYC, Intel Xeon).", "r²SCAN relaxation of the perfect cell in VASP, with core levels (160 atoms): 212 s on 16 vCPUs (AMD EPYC).", "r²SCAN single point in VASP, and its Bader charges in critic2, 4 runs (160 atoms): 301 to 614 s each on 16 vCPUs (AMD EPYC).", "r²SCAN single points without a core hole and with each, in VASP, from a semilocal warm-up, 5 runs (160 atoms): 282 to 541 s each on 16 vCPUs (AMD EPYC, Intel Xeon).", "HSE06 single point without a core hole, in VASP, from a semilocal warm-up, 4 runs (160 atoms): 571 to 705 s each on 16 vCPUs (AMD EPYC, Intel Xeon).", "HSE06 single point with a core hole, in VASP, from a semilocal warm-up, 7 runs (160 atoms): 332 to 939 s each on 16 vCPUs (AMD EPYC, Intel Xeon).", "PBEsol single points without a core hole and with each, in VASP, from a semilocal warm-up, 5 runs (160 atoms): 110 to 271 s each on 16 vCPUs (AMD EPYC).", "PBEsol single point without a core hole, in VASP, from a semilocal warm-up (160 atoms): 184 s on 16 vCPUs (AMD EPYC)."]}